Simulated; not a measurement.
{"formula": "Co2NiZn", "space_group": "P4mm", "property": "relaxed structure and formation energy", "method": {"name": "r²SCAN", "program": "dft", "known_error": "On magnetic metals in our tests, it missed measured formation enthalpies by 0.08 eV per atom and volumes by 2% on average. Its competing phases and elements may have used any of our builds. Put on one zero, their energies agreed within 0.13 meV per atom in nine of ten, but about one magnetic run in fifty ended in another state."}, "notes": ["A learned potential took the relaxation's first steps, and DFT finished it. No distortion of lower symmetry was looked for, except any that an order of spins or orbitals brings, so the crystal may be unstable against one.", "The hull is built from a list of measured and predicted phases of these elements, in the same method. Most of those were relaxed by a learned potential and then loosely by DFT, which in a few left the potential's cell as it was.", "In our tests the cohesive energies of 22 transition metals missed by 0.4 eV per atom on average, and a compound carries its elements' errors in proportion.", "The states at the Fermi level are averaged over about 0.1 eV.", "A label such as Co1 counts that element's sites, in the structure's order.", "The formation energy is relative to ferromagnetic fcc Co (lower in r²SCAN than its usual form), ferromagnetic fcc Ni and hcp Zn.", "Our list of phases has no other structure of this formula, so none was compared.", "r²SCAN puts the magnetic metals Cr, Fe and Co too low in energy beside many of their compounds, so one that has been made can seem unstable, most of all where that element is among its competing phases. In our tests, the formation energies of CoSb, Co₂P, Zr₂Co, HfCo₂, FeGe, FeSi and Cr₃Si lay about 0.1 to 0.2 eV per atom above measured ones, but those of Pt's alloys with Cr or Fe (CrPt₃, FePt, FePt₃ and Fe₃Pt) lay about as far below.", "r²SCAN can give a metal moments that are too large, or that the real one lacks, and can choose the wrong order."], "values": {"formation_energy_eV_per_atom": -0.039, "energy_above_hull_meV_per_atom": 88, "cohesive_energy_eV_per_atom": 3.93, "band_gap_eV": 0.0, "states_at_fermi_level_per_eV_per_atom": 0.62, "unenhanced_sommerfeld_coefficient_mJ_per_K2_per_mol_of_atoms": 1.45, "density_g_per_cm3": 8.91, "volume_Å3_per_atom": 11.28, "magnetic_order": "antiferromagnetic", "kind_of_order_is_decided_in_this_method": true, "net_moment_μB_per_formula_unit": 0.0, "dimensions_of_bonding": 3, "is_polar": true, "nearest_neighbours_Å": {"Co–Co": 2.44, "Co–Ni": 2.46, "Ni–Zn": 2.53}, "neighbours": {"Co1": "8 Co (4 at 2.44 and 4 at 2.54 Å) and 4 Zn at 2.60 Å [cuboctahedron]", "Co2": "8 Co (4 at 2.44 and 4 at 2.54 Å) and 4 Ni at 2.46 Å [cuboctahedron]", "Ni": "4 Co at 2.46 Å, 4 Zn at 2.53 Å and 4 Ni at 2.54 Å [cuboctahedron]", "Zn": "4 Ni at 2.53 Å, 4 Zn at 2.54 Å and 4 Co at 2.60 Å [cuboctahedron]"}, "lowest_mixture_of_other_formulas": [{"formula": "NiZn", "space_group": "P4/mmm", "share_of_atoms": 0.5, "formation_energy_eV_per_atom": -0.254, "structure_is_from": "the Materials Project"}, {"formula": "Co", "share_of_atoms": 0.5}], "energy_above_that_mixture_meV_per_atom": 88}, "structure": {"cell": {"a": 2.543, "c": 6.976}, "sites": [["Co", "1a", 0, 0, 0], ["Co", "1b", 0.5, 0.5, 0.237], ["Ni", "1a", 0, 0, 0.4767], ["Zn", "1b", 0.5, 0.5, 0.7312]], "relaxed_in": "r²SCAN", "before_relaxation": {"source": "a calculated one from the Alexandria database", "space_group": "P4mm", "cell": {"a": 2.59, "c": 6.892}, "sites": [["Co", "1a", 0, 0, 0], ["Co", "1b", 0.5, 0.5, 0.2287], ["Ni", "1a", 0, 0, 0.4739], ["Zn", "1b", 0.5, 0.5, 0.7334]]}}, "run_times": {"relaxation_and_ground_state": ["The learned potential PET-OMat, first guess at the structure, which DFT may not use (4 atoms): 9 s on 4 vCPUs (AMD EPYC).", "r²SCAN single point, 13 runs: from 9 s (4 atoms, 968 k-points, light settings) to 51 s (16 atoms, 256 k-points, spin-polarised, light settings) on 4 vCPUs (AMD EPYC), summing to 4.7 min.", "r²SCAN single point, 5 runs (spin-polarised): from 15 s (8 atoms, 2,352 k-points) to 25 s (8 atoms, 486 k-points, light settings) on 16 vCPUs (AMD EPYC), summing to 99 s.", "r²SCAN relaxation (4 atoms, 800 k-points, spin-polarised, 6 steps): 26 s on 4 vCPUs (AMD EPYC).", "r²SCAN relaxation, 4 runs (spin-polarised): from 12 s (8 atoms, 400 k-points, 6 steps) to 47 s (4 atoms, 4,704 k-points, 9 steps) on 16 vCPUs (AMD EPYC), summing to 2.2 min.", "r²SCAN single point with band energies (8 atoms, 2,352 k-points, bands at 253 k-points, spin-polarised): 32 s on 16 vCPUs (AMD EPYC).", "Together these used 91 vCPU-minutes."]}}